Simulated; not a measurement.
{"formula": "Ba0.25Ca0.75MoO4", "space_group": "I4_1/a", "property": "random alloy", "of": {"alloy": "Ba1-xCaxMoO4", "x": 0.75}, "method": {"name": "r²SCAN on a special quasirandom cell of 120 atoms, at 0 K and without the entropy of mixing; the gap is HSE06's without spin–orbit coupling, self-consistent on one k-point, plus what a dense mesh adds in the end members, and with degenerate band edges averaged", "program": "The DFT code, and icet 4.0 for the arrangement", "known_error": "In our tests on 35 oxides of early transition metals to which it gave over 4 eV, HSE06's gap was always wider than the measured one, mostly an edge of absorption, by 1.0 eV on average; in 15 alloys, mostly of tetrahedral semiconductors, its bowing was 0.2 eV off on average."}, "notes": ["A point with no name holds a band edge of an end member, and in the alloy may lie on a valley's slope.", "In our tests two codes' mixing energies differed by up to 1.3 meV per atom, which here would be 0.04 eV in the interaction parameter.", "The distances are means over each shared site's 8 nearest atoms.", "The formation energy is relative to bcc Ba, fcc Ca, bcc Mo and O₂ molecules.", "Coordinates of k are in the reciprocal axes of the conventional cell."], "structure": {"origin_choice": 2, "cell": {"a": 5.323, "c": 11.755}, "sites": [[{"Ba": 0.25, "Ca": 0.75}, "4a", 0, 0.25, 0.125], ["Mo", "4b", 0, 0.25, 0.625], ["O", "16f", 0.1434, 0.0111, 0.7076]], "relaxed_in": "r²SCAN", "starting_structure": "one between the relaxed BaMoO4 and CaMoO4, both begun in the structure of BaMoO4, which is a measured one from the Crystallography Open Database"}, "values": {"band_gap_eV": 5.04, "band_gap_with_spin_orbit_eV": 5.04, "gap_type": "direct", "valence_top_at": "Γ", "conduction_bottom_at": "Γ", "gaps_to_the_conduction_edge_at_other_points_eV": {"near k = (0.38, 0.36, 1)": 5.31}, "bowing_at_this_x_eV": 0.12, "end_members_gaps_in_this_structure_eV": {"BaMoO4": 5.59, "CaMoO4": 4.88}, "mixing_energy_meV_per_atom": 19.9, "interaction_parameter_eV_per_shared_site": 0.637, "formation_energy_eV_per_atom": -2.736, "density_g_per_cm3": 4.47, "volume_Å3_per_atom": 13.88, "volume_above_vegards_law_percent": 0.2, "mean_nearest_neighbour_distances_Å": {"Ba–O": 2.68, "Ca–O": 2.49}}, "ground_state": {"method": "r²SCAN", "program": "dft", "energy_above_hull_meV_per_atom": 20}, "notes_on_the_results": {"notes": ["The structure is the supercell's average, in BaMoO4's symmetry, and the atoms lie up to 0.33 Å from its sites. A learned potential took the relaxation's first steps, and DFT finished it."]}, "run_times": {"this_property": ["r²SCAN single point, 2 runs (12 atoms): 10 s (4×4×4 k-mesh, spin-polarised) and 10 s (200 k-points) on 4 vCPUs (Intel Xeon).", "r²SCAN relaxation (12 atoms, 4×4×4 k-mesh, 5 steps): 11 s on 4 vCPUs (Intel Xeon).", "r²SCAN single point with band energies, 2 runs (12 atoms, 4×4×4 k-mesh): 8 s (bands at 3 k-points) and 12 s (bands at 44 k-points) on 4 vCPUs (Intel Xeon).", "The learned potential PET-MAD, first guess at the structure, which DFT may not use (12 atoms): 10 s on 4 vCPUs (AMD EPYC).", "r²SCAN single point, 5 runs (12 atoms): from 5 s (75 k-points, spin-polarised) to 10 s (80 k-points) on 4 vCPUs (AMD EPYC), summing to 33 s.", "r²SCAN relaxation, 2 runs (12 atoms): 6 s (75 k-points, 5 steps) and 6 s (32 k-points, 6 steps) on 4 vCPUs (AMD EPYC).", "r²SCAN relaxation (120 atoms, 2×2×2 k-mesh, 5 steps): 84 s on 16 vCPUs (Intel Xeon).", "r²SCAN single point with band energies, 4 runs (12 atoms): from 2 s (10 k-points, bands at 2 k-points) to 7 s (75 k-points, bands at 80 k-points) on 4 vCPUs (AMD EPYC), summing to 18 s.", "r²SCAN single point with band energies (120 atoms, 1 k-point, bands at 5 k-points): 38 s on 16 vCPUs (Intel Xeon).", "The learned potential PET-MAD, relaxations of the shaken end members, with the choice of their supercell (120 atoms): 68 s on 4 vCPUs (AMD EPYC).", "HSE06 single point with band energies, 4 runs (12 atoms, bands at 2 k-points): from 7 s to 23 s (both of those: 32 k-points) on 16 vCPUs (AMD EPYC), summing to 55 s.", "icet and the learned potential PET-MAD, search for a special quasirandom structure, and its relaxation to start DFT from (120 atoms): 77 s on 4 vCPUs (AMD EPYC).", "r²SCAN+SOC single point with band energies, 2 runs (12 atoms, 10 k-points, bands at 2 k-points): 5 to 11 s each on 4 vCPUs (AMD EPYC).", "HSE06 single point with unfolded bands (120 atoms, 1 k-point, bands at 2 k-points): 13 min on 16 vCPUs (AMD EPYC).", "Together these used 4.7 vCPU-hours.", "Its runs, timed or not, include those on its pure end members."]}}